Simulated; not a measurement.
{"formula": "SrCaLaBiO6", "space_group": "Pc", "property": "surface energy and band edges", "of": {"face": "(0 0 1)", "terminations": ["O, with O at 0.11 Å and CaBi at 0.52 Å beneath it as cut", "O, with SrLa at 0.12 Å, O at 0.22 Å and 2 O at 1.69 Å beneath it as cut"]}, "method": {"name": "r²SCAN on a slab", "program": "dft"}, "notes": ["The cut breaks 8.5 La–O (2.43 to 3.11 Å), 8.5 Sr–O (2.53 to 3.00 Å), 2.8 Bi–O (2.10 Å) and 2.8 Ca–O (2.33 Å) bonds per nm², for the two new faces together.", "The slab's two sides differ, so its energy and stress are their means, and any pair of numbers is in the order of the terminations.", "The slab is bare and stoichiometric. A learned potential (PET-OMat) chose its cut.", "The values leave out spin–orbit coupling.", "The remaining notes are on the crystal's structure and ground state.", "The gap in r²SCAN is typically 20 to 30% too narrow, by our tests."], "caution": "Some of these results are doubtful; see the notes after them.", "values": {"mean_surface_energy_J_per_m2": null, "ionisation_energy_eV": null, "electron_affinity_eV": null}, "structure": {"cell": {"a": 5.848, "b": 6.068, "c": 10.244, "beta": 124.91}, "sites": [["Sr", "2a", 0, 0.2026, 0], ["Ca", "2a", 0.2636, 0.2455, 0.7499], ["La", "2a", 0.5267, 0.3075, 0.497], ["Bi", "2a", 0.7635, 0.2472, 0.2504], ["O", "2a", 0.1213, 0.2057, 0.4868], ["O", "2a", 0.4259, 0.301, 0.013], ["O", "2a", 0.5271, 0.0657, 0.3085], ["O", "2a", 0.632, 0.474, 0.8147], ["O", "2a", 0.8737, 0.0463, 0.6877], ["O", "2a", 0.9993, 0.4439, 0.201]], "relaxed_in": "r²SCAN", "starting_structure": "a calculated one from the Materials Project", "slab": {"atoms": 60, "thickness_A": 25.2, "surface_cell": {"a": 5.85, "b": 6.07, "gamma": 90.0}}}, "ground_state": {"method": "r²SCAN", "program": "dft", "energy_above_hull_meV_per_atom": 0, "magnetic_order": "none"}, "notes_on_the_results": {"notes": ["As cut, the slab has an electric field inside, from a polar cut or from charge that passes between its sides, and it wasn't relaxed. Another termination of this face needn't have one. Such a field tilts a slab's levels, and makes its energy depend on its thickness. So its figures are unreliable, and none is given as a value."], "on_the_method": {"known_error": "None applies, since it gives no value."}}, "run_times": {"this_property": ["The learned potential PET-OMat, first guess at the structure, which DFT may not use (20 atoms): 9 s on 4 vCPUs (Intel Xeon).", "The learned potential PET-OMat, screening and relaxations of candidate slabs, 4 runs (at most 128 atoms): from 1.9 min (1 face) to 13 min (14 faces) on 16 vCPUs (AMD EPYC), summing to 21 min.", "r²SCAN relaxation in a fixed cell, 9 runs (cell with vacuum): from 18 s (40 atoms, 6 k-points, 6 steps) to 9.5 min (120 atoms, 24 k-points, 9 steps) on 16 vCPUs, summing to 22 min.", "r²SCAN single point, 19 runs: from 13 s (40 atoms, 24 k-points) to 35 min (120 atoms, 45 k-points, cell with vacuum) on 16 vCPUs, summing to 70 min.", "r²SCAN single point, 6 runs: from 22 s (20 atoms, 48 k-points) to 61 s (40 atoms, 6 k-points, cell with vacuum) on 4 vCPUs (AMD EPYC), summing to 3.4 min.", "r²SCAN single point with band energies, 4 runs (cell with vacuum): from 59 s (60 atoms, 12 k-points, bands at 29 k-points) to 9.3 min (120 atoms, 45 k-points, bands at 17 k-points) on 16 vCPUs, summing to 13 min.", "r²SCAN single point with band energies, 2 runs (20 atoms, bands at 1 k-point): 17 s (24 k-points) and 20 s (36 k-points) on 4 vCPUs (AMD EPYC).", "HSE06 single point with band energies (20 atoms, 36 k-points, bands at 6 k-points): 40 s on 16 vCPUs (AMD EPYC 9R45).", "HSE06 single point, 4 runs (cell with vacuum): from 39 s (40 atoms, 4 k-points) to 8.3 min (80 atoms, 8 k-points) on 16 vCPUs (AMD EPYC), summing to 11 min.", "Together these used 37 vCPU-hours.", "These runs were for 5 cuts of its faces together."]}}